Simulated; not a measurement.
{"formula": "C20H40N4P2", "space_group": "P-1", "property": "orbital make-up of the electronic states", "method": {"name": "r²SCAN+rVV10, with Löwdin's projections of the states", "program": "our DFT code", "known_error": "In our tests on 61 crystals, our DFT code and VASP agreed within 0.05 eV on a centre and 1 point on a share nine times in ten, but another choice of orbitals often changes a share by 10 to 60% of itself, and typically moves a centre by 0.1 eV, or by 0.3 for an early metal's d and 0.7 for a metal's p."}, "notes": ["Our DFT code projects the states on free atoms' orbitals, made orthogonal by Löwdin's method, and our own script averages over energy, so counts and shares are approximate.", "A shell's centre is the mean energy of the middle 80% of its filled states, over all its element's atoms, and its marks are the means around their 10% and 90% points. Its count includes its share of the bonds, so a formally empty shell has one too.", "Energies are from the valence-band top, and states are counted down to −12 eV. A shell may have gaps between its marks, so its centre is a mean and needn't be a level. Weight in a distant band can pull a mark far out, and the centre too.", "The shares of the highest filled and the lowest empty state are means over any states that are degenerate with them. Those within 0.3 eV can differ, since a flatter band nearby can outweigh that state.", "The rest of the states lies in shells that aren't named, such as most elements' outer s, or in no orbital, as between the atoms.", "The remaining notes are on the crystal's structure and ground state.", "In a crystal of molecules, the gap in r²SCAN+rVV10 was typically 35 to 45% narrower than by G₀W₀ in our tests."], "caution": "Some of these results are doubtful; see the notes after them.", "values": {"filled_shells": {"C 2p": {"electrons_per_atom": 2.9, "centre_eV": -6.23, "lower_mark_eV": -9.0, "upper_mark_eV": -3.8}, "H 1s": {"electrons_per_atom": 0.6, "centre_eV": -6.35, "lower_mark_eV": -9.3, "upper_mark_eV": -4.7}, "P 3p": {"electrons_per_atom": 2.6, "centre_eV": -4.06, "lower_mark_eV": -8.9, "upper_mark_eV": -0.9}, "N 2p": {"electrons_per_atom": 3.6, "centre_eV": -5.68, "lower_mark_eV": -10.8, "upper_mark_eV": -1.4}}, "shares_within_0.3_eV_of_the_valence_band_top_percent": {"N 2p": 39, "C 2p": 24, "P 3p": 24, "H 1s": 3, "the rest": 11}, "shares_within_0.3_eV_of_the_conduction_band_bottom_percent": {"P 3p": 38, "C 2p": 26, "H 1s": 8, "N 2p": 7, "the rest": 20}, "shares_of_the_highest_filled_state_percent": {"N 2p": 39, "C 2p": 25, "P 3p": 23, "H 1s": 2, "the rest": 11}, "shares_of_the_lowest_empty_state_percent": {"C 2p": 38, "P 3p": 29, "H 1s": 9, "N 2p": 6, "the rest": 18}}, "structure": {"cell": {"a": 6.145, "b": 9.635, "c": 10.141, "alpha": 74.23, "beta": 73.42, "gamma": 87.35}, "sites": [["C", "2i", -0.0091, 0.0716, 0.2616], ["C", "2i", 0.0907, 0.336, 0.1517], ["C", "2i", 0.1729, 0.1899, 0.2223], ["C", "2i", 0.2, 0.6145, 0.3633], ["C", "2i", 0.2302, 0.1981, 0.3571], ["C", "2i", 0.3069, 0.7309, 0.0576], ["C", "2i", 0.3901, 0.419, 0.751], ["C", "2i", 0.4209, 0.7619, 0.9181], ["C", "2i", 0.4289, 0.6919, 0.2782], ["C", "2i", 0.5047, 0.2164, 0.6373], ["H", "2i", 0.0546, 0.6303, 0.7737], ["H", "2i", 0.0554, 0.9371, 0.8323], ["H", "2i", 0.0395, 0.3299, 0.0588], ["H", "2i", 0.0517, 0.9674, 0.3103], ["H", "2i", 0.0749, 0.2128, 0.4366], ["H", "2i", 0.0638, 0.6916, 0.3709], ["H", "2i", 0.1622, 0.9044, 0.6623], ["H", "2i", 0.1583, 0.5344, 0.3154], ["H", "2i", 0.1474, 0.6701, 0.106], ["H", "2i", 0.2268, 0.4186, 0.1159], ["H", "2i", 0.2051, 0.5577, 0.4713], ["H", "2i", 0.2224, 0.3654, 0.8008], ["H", "2i", 0.3074, 0.0991, 0.4028], ["H", "2i", 0.346, 0.2892, 0.3359], ["H", "2i", 0.3451, 0.1558, 0.6977], ["H", "2i", 0.3663, 0.7291, 0.8386], ["H", "2i", 0.3855, 0.4986, 0.6518], ["H", "2i", 0.3643, 0.8607, 0.3872], ["H", "2i", 0.4251, 0.4755, 0.8232], ["H", "2i", 0.4826, 0.2856, 0.5373], ["P", "2i", 0.3794, 0.0896, 0.9767], ["N", "2i", 0.3808, 0.1511, 0.123], ["N", "2i", 0.405, 0.7893, 0.1417]], "relaxed_in": "r²SCAN+rVV10", "starting_structure": "a measured one from the Crystallography Open Database"}, "ground_state": {"method": "r²SCAN+rVV10", "program": "our DFT code", "energy_above_hull_meV_per_atom": 126, "magnetic_order": "none"}, "notes_on_the_results": {"notes": ["What a shell has below the lowest energy that is counted, as in the 2s bands of N, O and F, is left out, so its count can be short. That limit may run through a band here, so the marks and centres of N 2p may depend on it.", "The remaining notes are on the crystal's structure and ground state.", "Its volume ends 6% smaller than in the measured structure from which it began. The calculation leaves out thermal and zero-point expansion."]}, "run_times": {"this_property": ["Our DFT code, r²SCAN+rVV10 single point with density of states (66 atoms, 45 k-points, 360-point k-mesh for the density of states): 2.4 min on 16 vCPUs (AMD EPYC)."]}}